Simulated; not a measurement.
{"formula": "Mg6ZnIn", "space_group": "P-6m2", "property": "electric field gradients and quadrupole couplings", "method": {"name": "r²SCAN", "program": "dft", "known_error": "In our tests on 74 crystals, 83 quadrupole couplings of various elements lay typically 10% from the measured ones, and within 25% four times in five, though small ones can be far off."}, "notes": ["The gradients are for atoms at rest. Vzz is the tensor's principal value of largest size. A coupling is the size of eQVzz/h, for the isotope's tabulated quadrupole moment Q (Stone, IAEA, INDC(NDS)-0833, 2021). A site's number counts its element's sites in the structure's order.", "Spin–orbit coupling is left out, which can move the gradients at and beside In. In our tests it moved some heavy elements' by next to nothing, and Bi's in Bi₂Se₃ by over half."], "caution": "Some of these results are doubtful; see the notes after them.", "structure": {"cell": {"a": 6.234, "c": 4.984}, "sites": [["Mg", "3j", 0.5007, 0.4993, 0], ["Mg", "3k", 0.8378, 0.1622, 0.5], ["Zn", "1a", 0, 0, 0], ["In", "1d", "1/3", "2/3", 0.5]], "relaxed_in": "r²SCAN", "starting_structure": "a calculated one from the Open Quantum Materials Database"}, "values": {"sites": {"Mg1": {"Vzz_1e21_V_per_m2": -0.16, "asymmetry": 0.62, "isotope": "25Mg", "quadrupole_coupling_size_MHz": 0.753, "highest_NQR_line_MHz": 0.212}, "Mg2": {"Vzz_1e21_V_per_m2": 0.24, "asymmetry": 0.99, "isotope": "25Mg", "quadrupole_coupling_size_MHz": 1.16, "highest_NQR_line_MHz": 0.307}, "Zn": {"Vzz_1e21_V_per_m2": -0.57, "asymmetry": 0.0, "isotope": "67Zn", "quadrupole_coupling_size_MHz": 1.69, "highest_NQR_line_MHz": 0.508}, "In": {"Vzz_1e21_V_per_m2": -0.95, "asymmetry": 0.0, "Vzz_axis": "along c", "isotope": "115In", "quadrupole_coupling_size_MHz": 17.7, "highest_NQR_line_MHz": 2.94}}}, "ground_state": {"method": "r²SCAN", "program": "dft", "energy_above_hull_meV_per_atom": 25, "magnetic_order": "none"}, "notes_on_the_results": {"notes": ["At In, a coarser mesh of k-points changes the gradient by 14%.", "By Löwdin's projections, In's p orbital along the axis of Vzz holds 1.31 electrons, and the two across it 1.27 each on average. These counts move charge from anions to cations, so they compare only between sites with like neighbours, and to about 0.03 electron. In our tests an imbalance of under 0.2 electron followed the gradient poorly.", "At Mg1, Mg2 and Zn, a coarser mesh of k-points may change the gradient by up to a quarter, or by 0.04 × 10²¹ V/m² where it is small.", "Where the asymmetry is near 1, Vzz's sign and axis say little."]}, "run_times": {"this_property": ["r²SCAN single point with electric field gradients (8 atoms, 2,873 k-points): 10 s on 16 vCPUs (Intel Xeon).", "r²SCAN single point with electric field gradients (8 atoms, 1,300 k-points): 38 s on 4 vCPUs (Intel Xeon).", "r²SCAN single point (8 atoms, 640 k-points): 30 s on 4 vCPUs (Intel Xeon).", "Together these used 7.2 vCPU-minutes."]}}